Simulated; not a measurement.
{"formula": "LaY2Mg", "space_group": "P4/mmm", "property": "magnetic moments under pressure", "method": {"name": "r²SCAN, from cells of slightly less and more volume with the shape and atoms relaxed, at 0 K", "program": "dft", "known_error": "In our tests of r²SCAN on three strongly magnetic metals, the net moment's fall with pressure was within 12% of the measured one in two of them, but three times too small in YFe₂, and in 29 crystals whose d ln m/d ln V was 1 or more, another meta-GGA found no magnetic order in half, and typically differed by a factor of two in the rest."}, "notes": ["The remaining notes are on the crystal's structure and ground state.", "r²SCAN can give a metal moments that are too large, or that the real one lacks, and can choose the wrong order."], "values": {"log_moment_slope_with_log_volume": 1.53, "hydrostatic_bulk_modulus_GPa": 35.8}, "structure": {"cell": {"a": 3.818, "c": 8.774}, "sites": [["La", "1a", 0, 0, 0], ["Y", "2h", 0.5, 0.5, 0.2818], ["Mg", "1b", 0, 0, 0.5]], "relaxed_in": "r²SCAN", "starting_structure": "a calculated one from the Alexandria database"}, "ground_state": {"method": "r²SCAN", "program": "dft", "energy_above_hull_meV_per_atom": 19, "magnetic_order": "antiferromagnetic"}, "notes_on_the_results": {"notes": ["With 2% less and more volume (steps of 0.02 in ln V), and the shape and atoms relaxed, in the same magnetic order, the pressure changes by +0.74 and −0.69 GPa, which is a bulk modulus of 35.8 GPa. Each 1% of volume changes a by 0.41% and c by 0.19%.", "The integral of the spin density's size, which is 0.59 μB per atom, changes by −3.15% when squeezed and by +2.97% when stretched, so d ln m/d ln V is 1.53."]}, "run_times": {"this_property": ["r²SCAN relaxation in a fixed cell, 7 runs (8 atoms, 324 k-points, spin-polarised): from 14 s (1 step) to 33 s (3 steps) on 16 vCPUs, summing to 2.9 min."]}}